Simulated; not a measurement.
{"formula": "Ra2ScO3Cl", "space_group": "P4/nmm", "property": "spin–orbit splittings at the band edges", "method": {"name": "r²SCAN with spin–orbit coupling", "program": "dft", "known_error": "In our tests on 11 semiconductors with no atom heavier than tellurium, r²SCAN's split-off energies were typically 5% under the measured ones (in Carrier and Wei, arXiv:cond-mat/0403409), while its gaps are usually too narrow, and its spin splittings have had only one test against measurement (Sakano et al., arXiv:1205.3005)."}, "notes": ["The bands, and so the gap, were made self-consistent with spin–orbit coupling, with no atom moved.", "The crystal has an inversion, which with time reversal keeps every level twofold, so no band's spins are split.", "The remaining notes are on the crystal's structure and ground state.", "Nearly all the compounds of Ra from which the hull is built are copies of like elements' compounds, so a missing competing phase is likelier than usual.", "The gap in r²SCAN is typically 20 to 30% too narrow, by our tests."], "values": {"r²SCAN_gap_without_the_coupling_eV": 4.02, "r²SCAN_gap_with_the_coupling_eV": 4.04, "valence_top_at": "A", "conduction_bottom_at": "Γ", "valence_spin_splitting_meV": 0, "valence_spin_splitting_coefficient_α_eV_Å": 0, "conduction_spin_splitting_meV": 0, "conduction_spin_splitting_coefficient_α_eV_Å": 0}, "structure": {"origin_choice": 2, "cell": {"a": 4.265, "c": 15.391}, "sites": [["Ra", "2c", 0.25, 0.25, 0.0963], ["Ra", "2c", 0.25, 0.25, 0.3494], ["Sc", "2c", 0.25, 0.25, 0.7883], ["O", "2c", 0.25, 0.25, 0.9154], ["O", "4f", 0.75, 0.25, 0.2317], ["Cl", "2c", 0.25, 0.25, 0.5764]], "relaxed_in": "r²SCAN", "starting_structure": "a guess, made by putting other elements into another crystal's structure, with its cell estimated from like compounds, by learned potentials and a fit to DFT's volumes"}, "ground_state": {"method": "r²SCAN", "program": "dft", "energy_above_hull_meV_per_atom": 0, "magnetic_order": "none"}, "notes_on_the_results": {"notes": ["Without the coupling, neither edge is a threefold level that lies clear of the other bands, so no split-off energy is given."]}, "run_times": {"this_property": ["r²SCAN+SOC single point with band energies (14 atoms, 32 k-points, with a search for the band edges over many further k-points): 1.9 min on 16 vCPUs (AMD EPYC)."]}}